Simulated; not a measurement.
{"film": "amorphous In–Ga–Zn oxide (In:Ga:Zn = 5:1:6)", "defect": "one H in an oxygen vacancy", "series": "Single H atoms in oxygen vacancies in amorphous In–Ga–Zn oxide (In:Ga:Zn = 5:1:6), from site to site", "method": "Plane-wave PAW DFT in our DFT code, at the one k-point (¼, ¼, ¼) and at the film's own fixed lattice. r²SCAN found the structures, with the middle of a smooth cutoff at 330 eV in the searches and then at 540 eV. HSE06, DD-PBE0 and HISS are single points at those structures, at 510 eV. DD-PBE0 has 1/ε∞ = 0.256 of exact exchange, by the film's calculated ε∞, and HISS is a double range-separated hybrid. An even number of electrons was relaxed without spin, and then tested for a lower magnetic state in r²SCAN, but in the hybrids only at saddles with a narrow gap. \"HSE06, relaxed\" is no single point, but has each structure converged again in HSE06. At each charge DFT relaxed starting structures about the site, and for a full shell that stayed there a learned potential proposed more. The lowest form at the site was taken, which needn't be the lowest in the cell. Where hops were searched, it then settled, step by step, into any lower minimum that it reaches with its electrons kept, either over less than 0.2 eV or, if that minimum is no hop away, by a way no higher than its lowest hop. Values are for the settled form unless they say otherwise. Only forms with the H on metal were searched, and a hydroxyl beside trapped electrons may lie lower. Further electrons count as the defect's if a metal within 4.2 Å of the H has a good share of them, so their trap may be a new bond beside it. Some starts at −1 moved metals or an O by 1 to 3 Å to make room for one, and how fast such a form arises is unknown. The learned potential followed up only the first round of those starts, and only where that gave a new or lower form. A formation energy has the Fermi level at the conduction edge, counts O from ½O₂ and H from ½H₂ at rest, and has Kumagai and Oba's correction for a charge's images. A level (q/q′) is the Fermi level at which those charges tie. Levels are counted from the same method's conduction edge in the perfect cell, with its atoms at rest, so a negative one is in the gap and a positive one in the band. That edge is at Γ, from a 2×2×2 mesh. Electrons that spread over more than a quarter of the atoms are the band's, and give no value. Atoms' shares and charges, lengths and harmonic wavenumbers are r²SCAN's. A free energy adds the ideal gas and three modes for each atom that comes or goes, and no other change in the film's vibrations or edges. To see whether the glass itself had relaxed, each full shell's form was undone, with any missing O put back in the best of up to 25 holes. A form one hop away wasn't, and may include such a gain. It's the end of one of the lowest few hops, and others may end lower. In, Ga and Zn count as bonded to O within 2.65, 2.35 and 2.5 Å, and to H within 2.45, 2.2 and 2.25. A bond to O is broken or made if it passes that by 0.15 Å on both sides. Coordinates are in Å from the O, the vacant site, the H or the middle of two H.", "film's_making": "The film is modelled by 7 cubic, periodic and stoichiometric cells of 162 atoms, with no surface and no hydrogen of their own. A learned potential cooled each from a melt, at 10 K/ps from 1,900 to 700 K, at no pressure. 1 more of this film's cells was dropped for beginning to crystallise. r²SCAN relaxed the cells to zero pressure, though a cube keeps a shear stress of about 1 GPa, and aged them: it put a vacancy (neutral, and +2) or a proton at each O, or a hydride beside each metal atom, relaxed, undid that and relaxed again, and kept any form that was over 0.04 eV lower with no O–O or metal–metal bond. A wider search can still find lower ones. A sputtered or ALD film isn't made so, and its structure may differ.", "known_errors": "At 34 sites r²SCAN's search was repeated with twice the effort and another seed. Of their 60 forms, 49 kept their energy within 0.05 eV. Seven came out lower, by up to 0.4 eV (about 30% of r²SCAN's gap), and four higher, by up to 0.75. Forms in five compositions were relaxed again in cells eight times as large, in r²SCAN at the lower cutoff and with no new search. Some bare vacancies then gave their electrons to the band, and fell by 0.4 to 1.5 eV (30% of r²SCAN's gap or more), so the small cell can hold forms that a film wouldn't. They were all three neutral ones whose filled level lay within 0.3 eV of the conduction edge, three of 13 from there to 0.7, and seven of nine at +1 within 0.6, but none of 13 deeper forms. With electrons kept at the defect, 39 levels moved by 0.05 eV (root mean square; 4% of that gap), and 81 formation energies by 0.06, but 20 others, in which more than five atoms move over 0.5 Å, by 0.18 (15%). At the same structures, 16 r²SCAN levels differed in VASP by 0.04 eV, and 40 formation energies by 0.07 (root mean squares; 3 and 5% of the gap). From each method's conduction edge, 29 levels lay on average 0.57 eV higher in r²SCAN than in the RPA with G₀W₀'s edge, and 0.40 higher in HSE06 (19 and 14% of G₀W₀'s gap). DD-PBE0's and HISS's differed from the RPA's by 2 and 5% of it (root mean squares), though their gaps are 17% wider. Those tests were made before starts that rearrange the film were added at −1. With about twice the starts, that form's energy then stayed within 0.05 eV at 11 of 16 sites, fell at two, by up to 0.7 eV (about half of r²SCAN's gap), and rose at three, by up to 0.5. In cells eight times as large, 20 forms with two electrons trapped beside one H were relaxed again too. Five of the nine whose filled level lay over r²SCAN's conduction edge or within 0.3 eV of it gave them to the band, but none of 11 deeper ones. With their electrons kept, their levels moved by 0.05 eV (root mean square; 3% of r²SCAN's gap). ", "lab_check": "We found no measured thermodynamic level or formation energy of this defect in an amorphous film, so those and their trends with composition are unchecked. In crystalline ZnO, r²SCAN makes H on an O site a shallow donor, as is observed. Five of hydrogen's harmonic wavenumbers in crystalline ZnO and In₂O₃ were 5.3% from measured ones in r²SCAN (root mean square, with the stretches' anharmonicity taken out), which just misses our bar of 5%. This defect's two were 8% low and 5% high. HSE06's gap of amorphous InGaZnO₄ is 21% under measured ones, and DD-PBE0's and HISS's are 8 to 9% over.", "cell": {"atoms": "In30 Ga6 Zn36 O90", "side_Å": 12.73, "film's_density_g/cm³": 6.14}, "site": "cell 7, site 121 (In2Ga), an O that was chosen at random, apart from its cell's others, but its defect then led to a lower form of the cell, in which it needn't be a typical one", "that_O_in_the_perfect_film": {"its_metals_(and_how_many_O_each_has)": "Ga at 1.82 Å (4 O), In at 2.14 Å (5 O), In at 2.18 Å (5 O)", "Bader_charge_e": -1.29, "electron's_potential_energy_over_the_mean_at_O_eV": 0.08, "atoms_within_3.5_Å_xyz": "O 0.00 0.00 0.00; Ga 1.17 0.34 -1.35; In 0.43 0.95 1.86; In -2.01 -0.69 -0.50; O -0.89 -2.07 -1.69; O 2.17 -0.19 1.93; O -2.73 1.13 0.30; O 1.01 2.12 -1.83; O -2.15 -1.74 1.34; O 3.01 0.12 -0.81; O -0.01 2.87 1.30; Zn 2.89 -1.38 0.55; O 1.23 -0.51 -3.01"}, "cell's_gap_eV": {"r²SCAN": 0.82, "HSE06": 1.91, "DD-PBE0": 2.65, "HISS": 2.78, "HSE06, relaxed": 1.98}, "calculated_static_permittivity_in_the_correction": 13.6, "charges": [{"charge": "+1", "starting_structures": "28", "hydrogen_is": "H on metal", "hydrogen": [{"nearest_O_Å": 2.69, "its_metals": "Ga at 1.58 Å (3 O)", "Bader_charge_e": -0.42}], "from_the_chosen_site_Å": 0.26, "film's_change": {"furthest_move": "In by 0.37 Å"}, "atoms_within_3.5_Å_xyz": "H 0.00 0.00 0.00; Ga 0.99 0.35 -1.18; In 0.33 1.08 2.31; In -2.48 -0.77 -0.50; O 1.76 -0.36 2.00; O -1.05 -1.98 -1.49; O 0.79 2.16 -1.54; O 2.82 0.08 -0.65; O -2.83 1.08 0.41; O 1.09 -0.50 -2.84; Zn 2.67 -1.45 0.67; O -2.24 -1.73 1.42; O -0.23 2.81 1.45; O 2.04 -2.68 -0.81", "H's_wavenumbers_cm⁻¹": [1761, 676, 623], "formation_energy_eV": {"r²SCAN": 2.78, "HSE06": 2.8, "DD-PBE0": 3.14, "HISS": 3.44, "HSE06, relaxed": 2.83}, "of_which_the_images'_correction_in_r²SCAN_eV": 0.09, "to_add_for_a_free_energy_eV": {"for its O, against 0.2 bar of O₂": {"100 °C": -0.39}, "for its H, against 0.05 bar of H₂": {"100 °C": 0.3, "250 °C": 0.42}, "note": "Those two gases can't be in equilibrium together. In H₂, water sets a far lower potential for O, which wasn't calculated."}}, {"charge": "0", "starting_structures": "6, of which 6 gave electrons to the conduction band", "no_form": "r²SCAN found none here, and the hybrids weren't tried."}, {"charge": "−1", "starting_structures": "96, of which 73 gave electrons to the conduction band, 3 went to another place or bonding and 2 trapped their charge elsewhere in the film", "hydrogen_is": "H on metal", "hydrogen": [{"nearest_O_Å": 2.639, "its_metals": "Ga at 1.56 Å (3 O)", "Bader_charge_e": -0.42}], "trapped_electrons": {"of_the_highest_filled_level": "In with 3 O has 19% (and gains 0.75 e), In with 4 O has 8% (and gains 0.34 e)", "closest_of_those_metals": "In–In at 2.90 Å, against 3.55 in the perfect film"}, "from_the_chosen_site_Å": 0.38, "film's_change": {"furthest_move": "O by 1.69 Å", "move_over_0.5_Å": "3 O and 1 In", "bonds_broken": "2 In–O and 1 Zn–O", "bonds_made": "3 In–O and 3 Zn–O"}, "atoms_within_3.5_Å_xyz": "H 0.00 0.00 0.00; Ga 1.14 0.31 -1.02; In -2.30 -0.97 -0.31; O -0.85 -2.11 -1.34; O 1.68 -0.51 2.11; O 1.05 2.17 -1.36; In 0.33 1.13 2.52; O -2.72 0.86 0.57; O 2.94 -0.05 -0.48; O 1.26 -0.58 -2.66; O 1.57 2.41 1.47; Zn 2.69 -1.58 0.86; O -2.13 -1.99 1.58", "H's_wavenumbers_cm⁻¹": [1838, 698, 588], "trapped_electrons'_Kohn–Sham_level_eV": {"r²SCAN": -0.31, "HSE06": -0.99, "DD-PBE0": -1.7, "HISS": -1.58, "HSE06, relaxed": -1.04}, "formation_energy_eV": {"r²SCAN": 4.79, "HSE06": 4.51, "DD-PBE0": 4.2, "HISS": 4.57, "HSE06, relaxed": 4.43}, "of_which_the_images'_correction_in_r²SCAN_eV": 0.09, "to_add_for_a_free_energy_eV": {"for its O, against 0.2 bar of O₂": {"100 °C": -0.39}, "for its H, against 0.05 bar of H₂": {"100 °C": 0.31}, "note": "Those two gases can't be in equilibrium together. In H₂, water sets a far lower potential for O, which wasn't calculated."}}], "level_(+1/−1)_from_the_conduction_edge_eV": {"r²SCAN": 1.0, "HSE06": 0.85, "DD-PBE0": 0.53, "HISS": 0.57, "HSE06, relaxed": 0.8}, "stable_charge_at_the_conduction_edge,_before_any_hop": {"r²SCAN": "+1", "HSE06": "+1", "DD-PBE0": "+1", "HISS": "+1", "HSE06, relaxed": "+1"}, "those_methods_agree_on_it": true, "formation_energy_of_this_site's_vacancy_with_no_H,_before_any_settling_elsewhere,_by_charge_eV": {"+2": {"r²SCAN": 2.31, "HSE06": 2.5, "DD-PBE0": 3.18, "HISS": 3.6, "HSE06, relaxed": 2.56}, "0": {"r²SCAN": 3.58, "HSE06": 3.46, "DD-PBE0": 3.51, "HISS": 4.13, "HSE06, relaxed": 3.43}}, "energy_of_filling_it_from_H₂,_for_each_H,_with_electrons_at_the_conduction_edge_eV": {"from charge 0 to +1": {"r²SCAN": -0.8, "HSE06": -0.66, "DD-PBE0": -0.37, "HISS": -0.69, "HSE06, relaxed": -0.6}, "from charge +2 to +1": {"r²SCAN": 0.47, "HSE06": 0.31, "DD-PBE0": -0.03, "HISS": -0.16, "HSE06, relaxed": 0.27}}, "notes": ["Adding this defect and undoing it lowered the cell by 0.13 eV in r²SCAN, so the search began again from the lower cell, in which the chosen O may have moved, and all values are counted from that.", "At charge −1, a start in which the vacancy or its H went to another place or bonding lay 0.6 eV lower in the search."], "note_on_the_runs": "A run of rough relaxations has up to four, with the time of all and the steps of the longest.", "run_times": ["rough r²SCAN relaxations of a search, in our DFT code, 33 runs (162 atoms): 50 to 699 s each on 8 vCPUs (AMD EPYC, Intel Xeon).", "relaxations with a learned potential, and not DFT, 3 runs (162 atoms): 3 to 6 s each on one shared H100.", "rough r²SCAN relaxations of a search, in our DFT code, 63 runs (162 atoms): 128 to 2,092 s each on 4 vCPUs (AMD EPYC, AMD EPYC 9755, Intel Xeon).", "r²SCAN relaxation and single point, in our DFT code, 4 runs (162 atoms): 193 to 271 s each on 8 vCPUs (AMD EPYC, AMD EPYC 9755).", "single points in HSE06, DD-PBE0, HISS, with the search for lower states, in our DFT code, 2 runs (162 atoms): 38 to 44 s each on one H100.", "HSE06 relaxation and single point, in our DFT code, 2 runs (162 atoms): 24 to 27 s each on one H100.", "single points in HSE06, DD-PBE0, HISS, with the search for lower states, in our DFT code, 2 runs (162 atoms): 36 to 56 s each on one H200.", "HSE06 relaxation and single point, in our DFT code, 2 runs (162 atoms): 20 to 21 s each on one H200.", "r²SCAN force constants by finite differences, in our DFT code, 3 runs (162 atoms): 242 to 350 s each on 8 vCPUs (AMD EPYC, AMD EPYC 9755, Intel Xeon).", "the molecule O₂ in each method, in our DFT code (2 atoms): 66 s on one H200.", "the molecule H₂ in each method, in our DFT code (2 atoms): 73 s on one H200.", "single points in r²SCAN, HSE06, DD-PBE0, HISS, with the search for lower states, in our DFT code (162 atoms): 108 s on one H200.", "single points in HSE06, with the search for lower states, in our DFT code (162 atoms): 35 s on one H200.", "r²SCAN relaxation and single point, in our DFT code (162 atoms): 15 s on one H200."]}